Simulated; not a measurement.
{"formula": "Sr4BiI5", "space_group": "C2/m", "property": "electric field gradients and quadrupole couplings", "method": {"name": "r²SCAN+rVV10", "program": "dft", "known_error": "In our tests on 74 crystals, 83 quadrupole couplings of various elements lay typically 10% from the measured ones, and within 25% four times in five, though small ones can be far off."}, "notes": ["The gradients are for atoms at rest. Vzz is the tensor's principal value of largest size. A coupling is the size of eQVzz/h, for the isotope's tabulated quadrupole moment Q (Stone, IAEA, INDC(NDS)-0833, 2021, and for Bi arXiv:2503.19488). A site's number counts its element's sites in the structure's order. The gradients are calculated with harder PAW data than usual, which can change the gradients at elements other than Bi by about a tenth.", "Spin–orbit coupling is left out, which can move the gradients at and beside Bi and I. In our tests it moved some heavy elements' by next to nothing, and Bi's in Bi₂Se₃ by over half.", "The remaining notes are on the crystal's structure and ground state.", "Without spin–orbit coupling, the gap in r²SCAN+rVV10 of a compound of Pb, Bi or Po can be far wider than the real one, as it is in PbTe and Bi₂Te₃.", "With spin–orbit coupling a gap in r²SCAN+rVV10 is usually too narrow, so it needn't be nearer the real one than the gap without."], "caution": "Some of these results are doubtful; see the notes after them.", "values": {"sites": {"Sr1": {"Vzz_1e21_V_per_m2": -2.19, "asymmetry": 0.33, "isotope": "87Sr", "quadrupole_coupling_size_MHz": 16.1, "highest_NQR_line_MHz": 2.66}, "Sr2": {"Vzz_1e21_V_per_m2": 2.79, "asymmetry": 0.7, "isotope": "87Sr", "quadrupole_coupling_size_MHz": 20.6, "highest_NQR_line_MHz": 3.29}, "Bi": {"Vzz_1e21_V_per_m2": 4.21, "asymmetry": 0.89, "Vzz_axis": "at 45° to its shortest bond (to Sr)", "isotope": "209Bi", "quadrupole_coupling_size_MHz": 43.0, "highest_NQR_line_MHz": 6.68}, "I1": {"Vzz_1e21_V_per_m2": -16.3, "asymmetry": 0.59, "isotope": "127I", "quadrupole_coupling_size_MHz": 271, "highest_NQR_line_MHz": 76.6}, "I2": {"Vzz_1e21_V_per_m2": 5.87, "asymmetry": 0.18, "isotope": "127I", "quadrupole_coupling_size_MHz": 97.6, "highest_NQR_line_MHz": 29.1}, "I3": {"Vzz_1e21_V_per_m2": -2.59, "asymmetry": 0.66, "isotope": "127I", "quadrupole_coupling_size_MHz": 43.1, "highest_NQR_line_MHz": 12.1}}}, "structure": {"cell": {"a": 20.584, "b": 4.78, "c": 9.294, "beta": 106.03}, "sites": [["Sr", "4i", 0.1651, 0, 0.1063], ["Sr", "4i", 0.4955, 0, 0.7559], ["Bi", "2a", 0, 0, 0], ["I", "2c", 0, 0, 0.5], ["I", "4i", 0.3322, 0, 0.1509], ["I", "4i", 0.3278, 0, 0.6485]], "relaxed_in": "r²SCAN+rVV10", "starting_structure": "a calculated one from the Open Quantum Materials Database"}, "ground_state": {"method": "r²SCAN+rVV10", "program": "dft", "energy_above_hull_meV_per_atom": 7, "magnetic_order": "none"}, "notes_on_the_results": {"notes": ["By Löwdin's projections, Bi's p orbital along the axis of Vzz holds 1.39 electrons, and the two across it 1.38 each on average. These counts move charge from anions to cations, so they compare only between sites with like neighbours, and to about 0.03 electron. In our tests an imbalance of under 0.2 electron followed the gradient poorly.", "Where the asymmetry is near 1, Vzz's sign and axis say little."]}, "run_times": {"this_property": ["r²SCAN+rVV10 single point with electric field gradients (10 atoms, 96 k-points, 800 eV cutoff): 32 s on 16 vCPUs (Intel Xeon).", "r²SCAN+rVV10 single point (10 atoms, 96 k-points): 14 s on 16 vCPUs (Intel Xeon).", "Together these used 12 vCPU-minutes."]}}